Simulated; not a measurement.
{"formula": "BiFeO3", "space_group": "P4mm", "property": "phonon spectrum", "method": {"name": "harmonic phonons by finite displacements in r²SCAN+U", "program": "Our DFT code for the forces and phonopy 4.13 for the interpolation, with our own scripts for the force constants and sums", "known_error": "In our tests of r²SCAN, 11 of 136 crystals with a measured structure had an imaginary mode, and in 7 crystals whose lowest mode was at 20i to 73i cm⁻¹, VASP's lay within 9 cm⁻¹ of it."}, "notes": ["The force constants are from frozen waves at 7 distinct wavevectors, on a superlattice that is at least 10 Å across.", "The LO–TO splitting is from Born charges and ε∞ found by perturbation theory in our DFT code with PBEsol+U, on the crystal as relaxed in PBEsol+U, with a U of 3.5 eV on Fe, so the longitudinal modes and the highest frequency are less sure than the rest.", "The optical frequencies at Γ are without the shift of the longitudinal modes.", "The zone's boundary is listed only where a wave doubles the cell.", "The dispersion's lines are in the reciprocal axes of the conventional cell, and run from Γ up to the wave that doubles the primitive cell. A point with * is interpolated, which is least sure for the lowest branches, and can make a real mode imaginary. At ζ = 0 the longitudinal modes have their shift for that direction.", "A negative frequency is an imaginary one.", "The vibrations are calculated without spin–orbit coupling, which can shift them with such heavy atoms.", "The remaining notes are on the crystal's structure and ground state.", "In our tests on oxides, the gap in r²SCAN with a U missed measured ones by 0.5 eV on average, and was about as often too wide as too narrow.", "With spin–orbit coupling a gap in r²SCAN+U is usually too narrow, so it needn't be nearer the real one than the gap without.", "r²SCAN+U can choose the wrong magnetic order, or give one to a crystal that really has none."], "caution": "Some of these results are doubtful; see the notes after them.", "structure": {"cell": {"a": 3.721, "c": 4.788}, "sites": [["Bi", "1a", 0, 0, 0], ["Fe", "1b", 0.5, 0.5, 0.4299], ["O", "1b", 0.5, 0.5, 0.8123], ["O", "2c", 0.5, 0, 0.2826]], "relaxed_in": "r²SCAN+U (U = 2.5 eV on Fe)", "starting_structure": "a calculated one from the Open Quantum Materials Database"}, "values": {"has_imaginary_modes": true, "most_imaginary_frequency_cm-1": -71, "most_imaginary_at": "A", "highest_frequency_cm-1": 715, "optical_frequencies_at_gamma_cm-1": [-66, -66, 210, 210, 230, 335, 354, 354, 417, 594, 594, 642], "highest_longitudinal_frequency_at_gamma_cm-1": 699, "frequencies_at_zone_boundary_cm-1": {"A": [-71, -71, 112, 139, 185, 185, 194, 310, 310, 328, 328, 414, 539, 604, 706], "Z": [-63, -63, 107, 112, 112, 164, 164, 211, 338, 360, 360, 515, 593, 593, 715], "M": [-42, -42, 105, 140, 149, 149, 232, 319, 319, 334, 334, 416, 551, 618, 691], "R": [43, 67, 83, 103, 181, 203, 206, 302, 359, 406, 422, 459, 562, 568, 673], "X": [43, 69, 123, 142, 190, 211, 227, 279, 370, 390, 404, 490, 570, 602, 628]}, "dispersion_cm-1": {"(ζ, 0, 0)": {"ζ = 0": [-66, 0, 0, 0, 151, 210, 230, 233, 335, 354, 417, 475, 594, 620, 642], "ζ = 1/8*": [-49, 24, 39, 54, 162, 212, 221, 242, 334, 360, 417, 477, 591, 617, 641], "ζ = 1/4*": [18, 51, 88, 93, 173, 218, 233, 244, 338, 378, 414, 483, 584, 611, 636], "ζ = 3/8*": [39, 68, 113, 127, 179, 224, 227, 265, 354, 396, 403, 488, 575, 605, 631], "ζ = 1/2": [43, 69, 123, 142, 190, 211, 227, 279, 370, 390, 404, 490, 570, 602, 628]}, "(ζ, ζ, 0)": {"ζ = 0": [-66, 0, 0, 0, 151, 210, 230, 233, 335, 354, 417, 475, 594, 620, 642], "ζ = 1/8*": [-59, 35, 40, 71, 162, 222, 225, 248, 326, 353, 415, 491, 573, 626, 642], "ζ = 1/4*": [-55, 67, 81, 86, 182, 231, 250, 271, 305, 344, 393, 516, 524, 622, 662], "ζ = 3/8*": [-55, 54, 95, 114, 182, 217, 220, 304, 307, 336, 353, 447, 545, 618, 684], "ζ = 1/2": [-42, -42, 105, 140, 149, 149, 232, 319, 319, 334, 334, 416, 551, 618, 691]}, "(0, 0, ζ)": {"ζ = 0": [-66, -66, 0, 0, 0, 210, 210, 241, 335, 354, 354, 509, 594, 594, 699], "ζ = 1/8*": [-65, -65, 30, 30, 40, 206, 206, 237, 335, 354, 354, 509, 594, 594, 701], "ζ = 1/4*": [-63, -63, 63, 63, 74, 194, 194, 227, 336, 356, 356, 512, 594, 594, 707], "ζ = 3/8*": [-63, -63, 95, 95, 98, 176, 176, 216, 338, 359, 359, 514, 593, 593, 713], "ζ = 1/2": [-63, -63, 107, 112, 112, 164, 164, 211, 338, 360, 360, 515, 593, 593, 715]}}, "density_of_states": {"bin_width_cm-1": 40, "percent_of_modes": [2, 6, 9, 6, 7, 10, 5, 4, 9, 5, 4, 2, 5, 4, 4, 5, 3, 4], "percent_imaginary": 5.4}, "mean_frequency_cm-1": null, "zero_point_energy_meV_per_atom": null, "vibrational_entropy_J_per_K_mol_atoms": null, "isochoric_heat_capacity_J_per_K_mol_atoms": null}, "measured": ["Measured on BiFeO3 (R3c): highest zone-centre phonon 598.84 cm⁻¹ (E mode, highest Raman-active mode).", "Measured on BiFeO3 (rhombohedral R3c): highest zone-centre phonon 525 cm⁻¹ (bulk sample, E mode, Raman spectroscopy)."], "ground_state": {"method": "r²SCAN+U", "program": "our DFT code", "energy_above_hull_meV_per_atom": 19, "magnetic_order": "antiferromagnetic"}, "notes_on_the_results": {"notes": ["There are imaginary modes at 5 of the 7 wavevectors that were calculated. The lowest calculated mode is 71i cm⁻¹ at A. It has 54% of its kinetic energy on Bi and 38% on O, and moves the atoms mostly perpendicular to c. O moves furthest. So the crystal would distort at 0 K, unless zero-point motion prevents it. Heat can make such a structure stable, which harmonic phonons can't show.", "The sums over the modes don't count as values, since they need every mode to be real. With every imaginary mode, which is 5.4% of all, taken as a real one of the same size, the sums over the zone give a mean frequency of 304 cm⁻¹, a zero-point energy of 56.6 meV per atom, and at 298 K an entropy of 25.3 and a heat capacity of 20.2 J/(K·mol of atoms).", "The forces are those of its calculated antiferromagnetic order at 0 K.", "The remaining notes are on the crystal's structure and ground state.", "Another structure of this formula, a measured one (COD 2102909) in space group R3c, lies 15 meV per atom below the crystal."]}, "run_times": {"this_property": ["Our DFT code, r²SCAN+U single point (10 atoms, 216 k-points, spin-polarised): 23 s on 4 vCPUs (AMD EPYC).", "Our DFT code, r²SCAN+U single point, 37 runs (spin-polarised): from 9 s (10 atoms, 216 k-points) to 78 s (40 atoms, 54 k-points) on 16 vCPUs (AMD EPYC), summing to 19 min.", "Our DFT code, PBEsol+U single point (10 atoms, 72 k-points, spin-polarised): 9 s on 4 vCPUs (AMD EPYC).", "Our DFT code, PBEsol+U relaxation (10 atoms, 72 k-points, spin-polarised, 7 steps): 17 s on 4 vCPUs (AMD EPYC).", "Our DFT code, PBEsol+U relaxation (10 atoms, 288 k-points, spin-polarised, 2 steps): 14 s on 16 vCPUs (AMD EPYC).", "Our DFT code, PBEsol+U single point with band energies, 2 runs (10 atoms, 288 k-points, spin-polarised): 15 s (bands at 6 k-points) and 25 s (bands at 54 k-points) on 4 vCPUs (AMD EPYC).", "Our DFT code, PBEsol+U DFPT permittivity and Born charges with their ground state (10 atoms, 108 k-points, 144-point k-mesh for the field's response in a reduced basis, 600-point k-mesh for the sum of the electric susceptibility, spin-polarised): 1.9 min on 16 vCPUs (AMD EPYC).", "phonopy, phonon spectrum and thermal properties from given force constants (5 atoms): 2 s on 4 vCPUs (AMD EPYC).", "phonopy, phonon density of states from given force constants (5 atoms): 1 s on 4 vCPUs (AMD EPYC).", "phonopy, phonon dispersion from given force constants (5 atoms): 2 s on 4 vCPUs (AMD EPYC).", "Together these used 5.8 vCPU-hours."]}}